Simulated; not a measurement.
{"formula": "NaAlSi2O6", "space_group": "C2/c", "property": "dielectric response", "method": {"name": "r²SCAN perturbation theory, at 0 K", "program": "dft", "known_error": "In our tests against measurements, in r²SCAN, electronic permittivities of main-group and closed-shell compounds were typically 4% too high (65 crystals), and static ones under 20 were 4% off (85, mostly measured at room temperature)."}, "notes": ["The indices and the reflectance, at normal incidence, hold well below the gap and above the vibrations, and the polarisability is by Clausius and Mossotti's relation. A single permittivity is a mean over directions, and the single index and the reflectance follow from the mean electronic permittivity. The principal indices are listed lowest first, and the birefringence is their spread.", "Tensors have x along a and y in the plane of a and b, and a Born tensor is that of the atom at its site's listed position, with a row for each direction of the field. An element's sites are numbered in the structure's order.", "The listed frequencies are harmonic, at Γ and transverse, with each degenerate set given once. Stability away from Γ wasn't calculated.", "The remaining notes are on the crystal's structure and ground state.", "The gap in r²SCAN is typically 20 to 30% too narrow, by our tests."], "caution": "The crystal's structure or ground state is in some doubt; see the notes after the results.", "structure": {"cell": {"a": 9.431, "b": 8.562, "c": 5.228, "beta": 107.63}, "sites": [["Na", "4e", 0, 0.1995, 0.25], ["Al", "4e", 0, 0.5936, 0.25], ["Si", "8f", 0.2093, 0.0936, 0.7716], ["O", "8f", 0.1092, 0.4237, 0.1284], ["O", "8f", 0.1385, 0.2635, 0.7055], ["O", "8f", 0.1463, 0.0075, 0.9935]], "relaxed_in": "r²SCAN", "starting_structure": "a measured one from the Crystallography Open Database"}, "values": {"static_permittivity": 7.07, "electronic_permittivity": 2.73, "ionic_permittivity": 4.34, "refractive_index": 1.65, "principal_refractive_indices": [1.646, 1.651, 1.66], "birefringence": 0.015, "reflectance_below_the_gap": 0.06, "electronic_polarisability_Å3_per_formula_unit": 8.78, "static_permittivity_tensor": [[7.27, 0, -0.38], [0, 6.57, 0], [-0.38, 0, 7.37]], "electronic_permittivity_tensor": [[2.71, 0, 0.01], [0, 2.72, 0], [0.01, 0, 2.75]], "born_charges_e": [{"site": "Na", "mean": 1.09, "tensor": [[1.11, 0, 0.01], [0, 1.07, 0], [0, 0, 1.09]]}, {"site": "Al", "mean": 3.14, "tensor": [[3.3, 0, 0.08], [0, 3.13, 0], [0.09, 0, 2.98]]}, {"site": "Si", "mean": 3.28, "tensor": [[3.04, -0.35, -0.06], [-0.14, 3.3, 0.04], [-0.06, 0.05, 3.5]]}, {"site": "O1", "mean": -1.82, "tensor": [[-2.12, 0.33, -0.22], [0.22, -1.52, -0.19], [-0.19, -0.14, -1.83]]}, {"site": "O2", "mean": -1.79, "tensor": [[-1.67, 0.53, -0.04], [0.52, -2.24, 0.05], [-0.06, 0.06, -1.45]]}, {"site": "O3", "mean": -1.78, "tensor": [[-1.45, -0.22, 0.28], [-0.21, -1.64, 0.62], [0.26, 0.7, -2.25]]}], "infrared_active_frequencies_cm-1": [143, 175, 246, 252, 256, 292, 314, 331, 338, 348, 395, 409, 432, 444, 477, 491, 518, 571, 589, 661, 750, 854, 878, 992, 1043, 1054, 1073], "permittivity_that_each_adds": [0.38, 0.1, 0.19, 0.22, 0.15, 0.01, 0.01, 0.07, 0.0, 0.48, 0.12, 0.01, 0.23, 0.54, 0.48, 0.41, 0.01, 0.08, 0.16, 0.01, 0.01, 0.02, 0.24, 0.21, 0.09, 0.04, 0.09], "other_optical_frequencies_cm-1": [129, 141, 192, 204, 208, 223, 256, 293, 311, 329, 342, 366, 374, 386, 390, 418, 437, 523, 526, 558, 575, 589, 698, 780, 887, 992, 992, 1033, 1041, 1085], "highest_polar_longitudinal_frequency_cm-1": 1185}, "measured": ["Measured: refractive index 1.66 (jadeite, at 589 nm, mean index).", "Measured: refractive index 1.65 (jadeite, at 589 nm, single mean value for birefringent mineral).", "Measured: size of the birefringence 0.013 (jadeite, at 589 nm).", "Measured: static permittivity 10 (jadeite, 298 K)."], "ground_state": {"method": "r²SCAN", "program": "dft", "energy_above_hull_meV_per_atom": 0, "magnetic_order": "none"}, "notes_on_the_results": {"notes": ["Of the 4.34 that the ions add to the mean permittivity, 0.54 comes from the vibration at 444 cm⁻¹ (kinetic energy 64% O and 29% Al), 0.48 from that at 348 cm⁻¹ (55% O, 25% Si and 19% Al) and 0.48 from that at 477 cm⁻¹ (80% O and 13% Al). The lowest vibration that adds 0.1 or more is at 143 cm⁻¹ (68% Na and 23% O), and adds 0.38. The polar vibrations' mean frequency, weighted by what each adds and taken over inverse squares, is 308 cm⁻¹.", "The lowest optical vibration's kinetic energy is 86% Na, and the highest one's 83% O and 16% Si.", "The structure's symmetry forbids piezoelectricity.", "The remaining notes are on the crystal's structure and ground state.", "Learned potentials relaxed some other structures of this formula and put them higher, and DFT didn't calculate them, so one may still be lower."]}, "run_times": {"this_property": ["r²SCAN DFPT Γ-point phonons, permittivity and Born charges with their ground state (20 atoms, 48 k-points, further k-points of its own for the field's response): 67 s on 4 vCPUs (AMD EPYC 9R45)."]}}